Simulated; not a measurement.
{"formula": "Cs2IBr7", "space_group": "I4/mmm", "property": "relaxed structure and formation energy", "method": {"name": "r²SCAN+rVV10", "program": "dft"}, "notes": ["A learned potential took the relaxation's first steps, and DFT finished it. No distortion of lower symmetry was looked for, except any that an order of spins or orbitals brings, so the crystal may be unstable against one.", "The values with spin–orbit coupling rest on a further run, with no atom moved. All the others leave it out.", "The hull is built from a list of measured and predicted phases of these elements, in the same method. Most of those were relaxed by a learned potential and then loosely by DFT, which in a few left the potential's cell as it was.", "A label such as Br1 counts that element's sites, in the structure's order.", "The formation energy is relative to bcc Cs, solid I₂ and solid Br₂.", "Our list of phases has no other structure of this formula, so none was compared.", "The gap of a halide in r²SCAN+rVV10 is typically 25 to 35% too narrow, by our tests.", "With spin–orbit coupling a gap in r²SCAN+rVV10 is usually too narrow, so it needn't be nearer the real one than the gap without."], "values": {"formation_energy_eV_per_atom": -0.859, "energy_above_hull_meV_per_atom": 50, "cohesive_energy_eV_per_atom": 2.2, "band_gap_eV": 1.82, "gap_is_direct": true, "least_direct_gap_eV": 1.82, "density_g_per_cm3": 3.91, "volume_Å3_per_atom": 40.42, "magnetic_order": "none", "formation_energy_with_spin_orbit_eV_per_atom": -0.857, "band_gap_with_spin_orbit_eV": 1.65, "least_direct_gap_with_spin_orbit_eV": 1.65, "dimensions_of_bonding": 3, "is_polar": false, "nearest_neighbours_Å": {"Br–Br": 2.55, "I–Br": 2.69, "Cs–Br": 4.16}, "neighbours": {"Cs": "12 Br (8 at 4.16 and 4 at 4.17 Å) [CsBr₁₂ cuboctahedron]", "I": "4 Br at 2.69 Å [IBr₄ square]", "Br1": "2 Br at 2.55 Å (180° apart)", "Br2": "1 Br at 2.55 Å and 4 Cs at 4.17 Å", "Br3": "1 I at 2.69 Å and 4 Cs at 4.16 Å"}, "lowest_mixture_of_other_formulas": [{"formula": "CsIBr4", "space_group": "C2/c", "share_of_atoms": 0.6, "formation_energy_eV_per_atom": -0.78, "structure_is_from": "Alexandria"}, {"formula": "CsBr3", "space_group": "Pnma", "share_of_atoms": 0.4, "formation_energy_eV_per_atom": -1.102, "structure_is_from": "the Materials Project"}], "energy_above_that_mixture_meV_per_atom": 50}, "structure": {"cell": {"a": 8.298, "c": 11.741}, "sites": [["Cs", "4d", 0, 0.5, 0.25], ["I", "2a", 0, 0, 0], ["Br", "2b", 0, 0, 0.5], ["Br", "4e", 0, 0, 0.2826], ["Br", "8h", 0.2295, 0.2295, 0]], "relaxed_in": "r²SCAN+rVV10", "before_relaxation": {"source": "a calculated one from the Alexandria database", "space_group": "I4/mmm", "cell": {"a": 8.53, "c": 12.113}, "sites": [["Cs", "4d", 0, 0.5, 0.25], ["I", "2a", 0, 0, 0], ["Br", "2b", 0, 0, 0.5], ["Br", "4e", 0, 0, 0.2868], ["Br", "8h", 0.2254, 0.2254, 0]]}}, "notes_on_the_results": {"notes": ["No moments survive from a start with parallel spins.", "The band gap is direct, at a point near k = (0.5, 0, 0.37). Here k is in the reciprocal axes of the conventional cell."], "on_the_method": {"known_error": "On compounds with a large volume per atom in our tests, it missed measured formation enthalpies by 0.06 eV per atom and volumes by 1.7% on average. Its competing phases and elements may have used any of our builds. Put on one zero, their energies agreed within 0.13 meV per atom in nine of ten, but about one magnetic run in fifty ended in another state."}}, "run_times": {"relaxation_and_ground_state": ["The learned potential PET-MAD, first guess at the structure, which DFT may not use (10 atoms): 9 s on 4 vCPUs (AMD EPYC).", "r²SCAN+rVV10 single point, 2 runs (10 atoms): 9 s (16 k-points) and 17 s (3×3×3 k-mesh, spin-polarised) on 4 vCPUs (Intel Xeon).", "r²SCAN+rVV10 relaxation (10 atoms, 3×3×3 k-mesh, 8 steps): 21 s on 4 vCPUs (Intel Xeon).", "r²SCAN+rVV10 relaxation (10 atoms, 5×5×5 k-mesh, 5 steps): 14 s on 16 vCPUs (AMD EPYC).", "r²SCAN+rVV10 single point with band energies, 3 runs (10 atoms, 3×3×3 k-mesh): from 3 s (bands at 45 k-points) to 12 s (bands at 37 k-points) on 16 vCPUs, summing to 20 s.", "r²SCAN+rVV10 single point with band energies (10 atoms, 3×3×3 k-mesh, bands at 11 k-points): 12 s on 4 vCPUs (Intel Xeon).", "r²SCAN+rVV10+SOC single point with band energies, 2 runs (10 atoms, 16 k-points): 8 s (bands at 10 k-points) and 19 s (with a search for the band edges over many further k-points) on 16 vCPUs (Intel Xeon).", "Together these used 21 vCPU-minutes."]}}